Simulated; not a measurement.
{"formula": "MgMo3S4", "space_group": "P-1", "property": "effective masses", "method": {"name": "r²SCAN without spin–orbit coupling or phonons, as the bare bands' conductivity masses, averaged over each edge's carriers at 300 K", "program": "The DFT code and BoltzTraP2 26.3.1", "known_error": "In our tests against HSE06 with spin–orbit coupling, r²SCAN's mean masses were 8% off for the electrons of 12 semiconductors and 13% off for the holes of nine, which were mostly too light."}, "notes": ["A carrier's mass is the harmonic mean over directions.", "The distance to the next band is the least at one k-point, among the states within 0.1 eV of the edge.", "Coordinates of k are in the reciprocal axes of the conventional cell.", "The remaining notes are on the crystal's structure and ground state.", "The gap in r²SCAN is typically 20 to 30% too narrow, by our tests."], "caution": "The crystal's structure or ground state is in some doubt; see the notes after the results.", "values": {"electron_mass_mₑ": 0.93, "electron_masses_by_direction_mₑ": {"at 12° from a": 0.71, "at 15° from [01−1]": 0.79, "at 23° from [011]": 1.8}, "electron_density_of_states_mass_mₑ": 1.9, "effective_density_of_conduction_states_at_300_K_per_cm3": 6.8e+19, "conduction_bottom_at": "near k = (0.53, −0.23, 0.15)", "distance_to_the_next_conduction_band_eV": 0.25, "hole_mass_mₑ": 1.8, "hole_masses_by_direction_mₑ": {"at 16° from the normal to the bc plane": 1.3, "at 16° from c": 1.9, "at 26° from b": 2.7}, "hole_density_of_states_mass_mₑ": 3.0, "effective_density_of_valence_states_at_300_K_per_cm3": 1.3e+20, "valence_top_at": "near k = (0.17, 0.1, 0.27)", "distance_to_the_next_valence_band_eV": 0.07}, "structure": {"cell": {"a": 6.691, "b": 6.627, "c": 6.571, "alpha": 98.09, "beta": 90.94, "gamma": 100.07}, "sites": [["Mg", "2i", 0.1026, 0.291, -0.0169], ["Mo", "2i", 0.2359, 0.0313, 0.4164], ["Mo", "2i", 0.3962, 0.7282, 0.5411], ["Mo", "2i", 0.4562, 0.0957, 0.7694], ["S", "2i", 0.1128, 0.8767, 0.7312], ["S", "2i", 0.2101, 0.673, 0.2027], ["S", "2i", 0.2894, 0.3616, 0.636], ["S", "2i", 0.402, 0.2061, 0.1441]], "relaxed_in": "r²SCAN", "starting_structure": "a calculated one from the Materials Project"}, "ground_state": {"method": "r²SCAN", "program": "dft", "energy_above_hull_meV_per_atom": 0, "magnetic_order": "none"}, "notes_on_the_results": {"notes": ["The interpolation failed our checks on a uniform k-mesh of 200 points, so these masses are from one of 540, with any finer points near the band edges.", "The remaining notes are on the crystal's structure and ground state.", "The crystal's relaxation moved far from the starting structure."]}, "run_times": {"this_property": ["r²SCAN single point with band energies, 10 runs (16 atoms, 36 k-points): from 12 s (bands at 101 k-points) to 37 s (bands at 775 k-points) on 16 vCPUs (AMD EPYC), summing to 3.9 min.", "r²SCAN single point with band energies, 2 runs (16 atoms, 36 k-points, bands at 2 k-points): 9 to 12 s each on 4 vCPUs (AMD EPYC).", "BoltzTraP2, band interpolation and Boltzmann transport (16 atoms, 6 bands, 606 irreducible k-points): 11 s on 4 vCPUs (AMD EPYC).", "BoltzTraP2, band interpolation and Boltzmann transport (16 atoms, 6 bands, 1,802 irreducible k-points): 31 s on 32 vCPUs (Intel Xeon).", "Together these used 81 vCPU-minutes."]}}